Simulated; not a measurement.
{"formula": "MnPd8Cu2", "space_group": "C2/m", "property": "orbital make-up of the electronic states", "method": {"name": "r²SCAN, with Löwdin's projections of the states", "program": "our DFT code", "known_error": "In our tests on 61 crystals, our DFT code and VASP agreed within 0.05 eV on a centre and 1 point on a share nine times in ten, but another choice of orbitals often changes a share by 10 to 60% of itself, and typically moves a centre by 0.1 eV, or by 0.3 for an early metal's d and 0.7 for a metal's p."}, "notes": ["Our DFT code projects the states on free atoms' orbitals, made orthogonal by Löwdin's method, and our own script averages over energy, so counts and shares are approximate.", "A shell's centre is the mean energy of the middle 80% of its filled states, over all its element's atoms, and its marks are the means around their 10% and 90% points. Its count includes its share of the bonds, so a formally empty shell has one too.", "Energies are from the Fermi level, and states are counted down to −12 eV. A shell may have gaps between its marks, so its centre is a mean and needn't be a level. Weight in a distant band can pull a mark far out, and the centre too.", "Densities of states are of both spins, and are converged to about 5%, except beside narrow peaks and in dips. Those at the Fermi level are averaged over about 0.1 eV, so beside a steep edge they take in its tail.", "The rest of the states lies in shells that aren't named, such as most elements' outer s, or in no orbital, as between the atoms. Most metals' empty p shells aren't projected on, so their neighbours' counts and shares take in part of that weight.", "The remaining notes are on the crystal's structure and ground state.", "r²SCAN can give a metal moments that are too large, or that the real one lacks, and can choose the wrong order."], "structure": {"cell": {"a": 13.797, "b": 3.874, "c": 6.161, "beta": 106.72}, "sites": [["Mn", "2a", 0, 0, 0], ["Pd", "4i", 0.096, 0, 0.4573], ["Pd", "4i", 0.1821, 0, 0.9153], ["Pd", "4i", 0.3595, 0, 0.806], ["Pd", "4i", 0.4529, 0, 0.2698], ["Cu", "4i", 0.2729, 0, 0.3639]], "relaxed_in": "r²SCAN", "starting_structure": "a calculated one from the Alexandria database"}, "values": {"filled_shells": {"Mn 3d": {"electrons_per_atom": 5.4, "centre_eV": -2.87, "lower_mark_eV": -4.7, "upper_mark_eV": -1.0}, "Pd 4d": {"electrons_per_atom": 9.4, "centre_eV": -2.58, "lower_mark_eV": -4.6, "upper_mark_eV": -0.6}, "Cu 3d": {"electrons_per_atom": 9.8, "centre_eV": -2.02, "lower_mark_eV": -3.7, "upper_mark_eV": -0.8}}, "states_at_the_fermi_level_per_eV_per_atom": 0.82, "mean_states_per_eV_per_atom_in_ranges_from_the_fermi_level": {"−1.5 to 0 eV": 1.81, "−0.3 to 0 eV": 1.24, "0 to 0.3 eV": 0.6, "0 to 1.5 eV": 0.35}, "shares_at_the_fermi_level_percent": {"Pd 4d": 82, "Cu 3d": 6, "Mn 3d": 2, "the rest": 11}, "states_at_the_fermi_level_per_eV_per_atom_of_its_element": {"Mn 3d": 0.14, "Pd 4d": 0.92, "Cu 3d": 0.27}}, "ground_state": {"method": "r²SCAN", "program": "our DFT code", "energy_above_hull_meV_per_atom": 14, "magnetic_order": "antiferromagnetic"}, "notes_on_the_results": {"notes": ["Within 1.5 eV of the Fermi level the density of states, per eV and atom and averaged over about 0.1 eV, is highest (2.30) at the lower end of that range. Within 1.5 eV of the Fermi level it is lowest (0.22) at +0.45 eV."]}, "run_times": {"this_property": ["Our DFT code, r²SCAN single point with density of states (22 atoms, 10×10×10 k-mesh, 18×18×18 k-mesh for the density of states, spin-polarised): 31 min on 16 vCPUs (AMD EPYC)."]}}